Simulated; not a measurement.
{"formula": "Ru(HF2)F4", "space_group": "P-1", "property": "orbital make-up of the electronic states", "method": {"name": "r²SCAN+rVV10, with Löwdin's projections of the states", "program": "our DFT code", "known_error": "In our tests on 61 crystals, our DFT code and VASP agreed within 0.05 eV on a centre and 1 point on a share nine times in ten, but another choice of orbitals often changes a share by 10 to 60% of itself, and typically moves a centre by 0.1 eV, or by 0.3 for an early metal's d and 0.7 for a metal's p."}, "notes": ["Our DFT code projects the states on free atoms' orbitals, made orthogonal by Löwdin's method, and our own script averages over energy, so counts and shares are approximate.", "A shell's centre is the mean energy of the middle 80% of its filled states, over all its element's atoms, and its marks are the means around their 10% and 90% points. Its count includes its share of the bonds, so a formally empty shell has one too.", "What a shell has below the lowest energy that is counted, as in the 2s bands of N, O and F, is left out, so its count can be short.", "Energies are from the valence-band top, and states are counted down to −12 eV. A shell may have gaps between its marks, so its centre is a mean and needn't be a level. Weight in a distant band can pull a mark far out, and the centre too.", "The shares of the highest filled and the lowest empty state are means over any states that are degenerate with them. Those within 0.3 eV can differ, since a flatter band nearby can outweigh that state.", "The rest of the states lies in shells that aren't named, such as most elements' outer s, or in no orbital, as between the atoms. Most metals' empty p shells aren't projected on, so their neighbours' counts and shares take in part of that weight.", "The remaining notes are on the crystal's structure and ground state.", "Without a U, the gap in r²SCAN+rVV10 of a compound with moments on an open d shell can be several times too narrow.", "r²SCAN+rVV10 can choose the wrong magnetic order, or give one to a crystal that really has none."], "caution": "The crystal's structure or ground state is in some doubt; see the notes after the results.", "values": {"filled_shells": {"Ru 4d": {"electrons_per_atom": 5.2, "centre_eV": -4.42, "lower_mark_eV": -6.6, "upper_mark_eV": -0.4}, "H 1s": {"electrons_per_atom": 0.3, "centre_eV": -8.54, "lower_mark_eV": -9.0, "upper_mark_eV": -6.0}, "F 2p": {"electrons_per_atom": 5.4, "centre_eV": -3.55, "lower_mark_eV": -6.4, "upper_mark_eV": -1.7}}, "shares_within_0.3_eV_of_the_valence_band_top_percent": {"F 2p": 55, "Ru 4d": 43, "the rest": 2}, "shares_within_0.3_eV_of_the_conduction_band_bottom_percent": {"Ru 4d": 65, "F 2p": 33, "the rest": 2}, "shares_of_the_highest_filled_state_percent": {"F 2p": 56, "Ru 4d": 42, "the rest": 2}, "shares_of_the_lowest_empty_state_percent": {"Ru 4d": 67, "F 2p": 31, "H 1s": 1, "the rest": 2}}, "structure": {"cell": {"a": 4.925, "b": 4.874, "c": 5.084, "alpha": 90.66, "beta": 114.3, "gamma": 119.7}, "sites": [["Ru", "1a", 0, 0, 0], ["H", "1f", 0.5, 0, 0.5], ["F", "2i", 0.1258, 0.3779, 0.2322], ["F", "2i", 0.1929, 0.2365, 0.7749], ["F", "2i", 0.4554, 0.0657, 0.277]], "relaxed_in": "r²SCAN+rVV10", "starting_structure": "a calculated one from the Alexandria database"}, "ground_state": {"method": "r²SCAN+rVV10", "program": "our DFT code", "energy_above_hull_meV_per_atom": 24, "magnetic_order": "antiferromagnetic"}, "notes_on_the_results": {"notes": ["The remaining notes are on the crystal's structure and ground state.", "The ground state leaves out spin–orbit coupling, which is strong on Ru, and can change or remove the moments, and with them the order and any gap."]}, "run_times": {"this_property": ["Our DFT code, r²SCAN+rVV10 single point with density of states (16 atoms, 100 k-points, 1,056-point k-mesh for the density of states, spin-polarised): 39 s on 16 vCPUs (AMD EPYC)."]}}